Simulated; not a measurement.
{"formula": "BaDy2S4", "space_group": "Pnma", "property": "effective masses", "method": {"name": "r²SCAN+rVV10 without spin–orbit coupling or phonons, as the bare bands' conductivity masses, averaged over each edge's carriers at 300 K", "program": "Our DFT code and BoltzTraP2 26.3.1", "known_error": "We have no test with 4f electrons in the core, and in our tests against HSE06 with spin–orbit coupling, r²SCAN's mean masses were 8% off for the electrons of 12 semiconductors and 13% off for the holes of nine, which were mostly too light."}, "notes": ["A carrier's mass is the harmonic mean over directions.", "The distance to the next band is the least at one k-point, among the states within 0.1 eV of the edge.", "Real 4f levels, which are left out, can lie within the gap, and then take the place of a band edge.", "The remaining notes are on the crystal's structure and ground state.", "Dy is calculated as trivalent, with its 4f electrons held in the core, so their moment and levels are left out. Its PAW file is pslibrary's, regenerated with an added f projector that was set by agreement with VASP.", "The gap in r²SCAN+rVV10 is usually too narrow, but the 4f levels that are left out, above all Pr's and Tb's, can really lie inside a wide gap, and make the real one narrower still."], "structure": {"cell": {"a": 12.199, "b": 4.023, "c": 14.468}, "sites": [["Ba", "4c", 0.2427, 0.25, 0.1618], ["Dy", "4c", 0.0683, 0.25, 0.3919], ["Dy", "4c", 0.0784, 0.25, 0.8983], ["S", "4c", 0.0813, 0.25, 0.5776], ["S", "4c", 0.2922, 0.25, 0.8362], ["S", "4c", 0.3748, 0.25, 0.5231], ["S", "4c", 0.4783, 0.25, 0.2828]], "relaxed_in": "r²SCAN+rVV10", "starting_structure": "a calculated one from the Materials Project"}, "values": {"electron_mass_mₑ": 0.5, "electron_masses_by_direction_mₑ": {"along b": 0.3, "along c": 0.62, "along a": 1.0}, "electron_density_of_states_mass_mₑ": 0.56, "effective_density_of_conduction_states_at_300_K_per_cm3": 1.1e+19, "conduction_bottom_at": "Γ", "distance_to_the_next_conduction_band_eV": 0.3, "hole_mass_mₑ": 0.99, "hole_masses_by_direction_mₑ": {"along a": 0.5, "along c": 1.7, "along b": 2.4}, "hole_density_of_states_mass_mₑ": 1.4, "effective_density_of_valence_states_at_300_K_per_cm3": 4.1e+19, "valence_top_at": "Γ", "distance_to_the_next_valence_band_eV": 0.01}, "ground_state": {"method": "r²SCAN+rVV10", "program": "our DFT code", "energy_above_hull_meV_per_atom": 0, "magnetic_order_without_4f_moments": "none"}, "run_times": {"this_property": ["Our DFT code, r²SCAN+rVV10 single point with band energies, 6 runs (28 atoms, 12 k-points): from 14 s (bands at 24 k-points) to 1.8 min (bands at 320 k-points) on 16 vCPUs (AMD EPYC), summing to 6.7 min.", "BoltzTraP2, band interpolation and Boltzmann transport (28 atoms, 9 bands, 482 irreducible k-points): 8 s on 4 vCPUs (AMD EPYC).", "Together these used 1.8 vCPU-hours."]}}